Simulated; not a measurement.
{"formula": "RbLiTlBi", "space_group": "R3m", "property": "relaxed structure and formation energy", "method": {"name": "r²SCAN+rVV10", "program": "dft"}, "notes": ["A learned potential took the relaxation's first steps, and DFT finished it. No distortion of lower symmetry was looked for, except any that an order of spins or orbitals brings, so the crystal may be unstable against one.", "The values with spin–orbit coupling rest on a further run, with no atom moved. All the others leave it out. The states at the Fermi level that it has with the coupling are averaged over about 0.1 eV.", "The hull is built from a list of measured and predicted phases of these elements, in the same method. Most of those were relaxed by a learned potential and then loosely by DFT, which in a few left the potential's cell as it was.", "Without spin–orbit coupling, which lowers free atoms of Tl, Pb, Bi and Po, the cohesive energy is too high.", "The formation energy is relative to bcc Rb, bcc Li, hcp Tl and rhombohedral Bi.", "Our list of phases has no other structure of this formula, so none was compared.", "Without spin–orbit coupling, the gap in r²SCAN+rVV10 of a compound of Pb, Bi or Po can be far wider than the real one, as it is in PbTe and Bi₂Te₃.", "With spin–orbit coupling a gap in r²SCAN+rVV10 is usually too narrow, so it needn't be nearer the real one than the gap without."], "caution": "Some of these results are doubtful; see the notes after them.", "values": {"formation_energy_eV_per_atom": -0.41, "energy_above_hull_meV_per_atom": 27, "cohesive_energy_eV_per_atom": 2.25, "band_gap_eV": 0.37, "gap_is_direct": false, "least_direct_gap_eV": 1.03, "density_g_per_cm3": 6.08, "volume_Å3_per_atom": 34.51, "magnetic_order": "none", "formation_energy_with_spin_orbit_eV_per_atom": -0.412, "band_gap_with_spin_orbit_eV": 0.0, "states_at_fermi_level_with_spin_orbit_per_eV_per_atom": 0.04, "dimensions_of_bonding": 3, "is_polar": true, "nearest_neighbours_Å": {"Li–Bi": 2.81, "Li–Tl": 3.22, "Rb–Tl": 3.7}, "neighbours": {"Rb": "3 Tl at 3.70 Å, 3 Bi at 3.84 Å and 4 Li (3 at 3.94 and 1 at 3.99 Å)", "Li": "3 Bi at 2.81 Å, 3 Tl at 3.22 Å and 4 Rb (3 at 3.94 and 1 at 3.99 Å)", "Tl": "3 Li at 3.22 Å, 3 Bi at 3.28 Å and 3 Rb at 3.70 Å", "Bi": "3 Li at 2.81 Å, 3 Tl at 3.28 Å and 3 Rb at 3.84 Å"}, "lowest_mixture_of_other_formulas": [{"formula": "RbLi2Bi", "space_group": "Pmmn", "share_of_atoms": 0.5, "formation_energy_eV_per_atom": -0.6, "structure_is_from": "OQMD"}, {"formula": "RbTl2Bi", "space_group": "P2_1/m", "share_of_atoms": 0.5, "formation_energy_eV_per_atom": -0.274, "structure_is_by_analogy": true}], "energy_above_that_mixture_meV_per_atom": 27}, "structure": {"cell": {"a": 4.859, "c": 20.255}, "sites": [["Rb", "3a", 0, 0, 0], ["Li", "3a", 0, 0, 0.1968], ["Tl", "3a", 0, 0, 0.7859], ["Bi", "3a", 0, 0, 0.5369]], "relaxed_in": "r²SCAN+rVV10", "before_relaxation": {"source": "a calculated one from the Alexandria database", "space_group": "R3m", "cell": {"a": 4.936, "c": 20.811}, "sites": [["Rb", "3a", 0, 0, 0], ["Li", "3a", 0, 0, 0.1974], ["Tl", "3a", 0, 0, 0.7897], ["Bi", "3a", 0, 0, 0.5398]]}}, "notes_on_the_results": {"notes": ["With a gap as narrow as this crystal's, r²SCAN+rVV10 can put the wrong valley lowest, as it does in Ge.", "No moments survive from a start with parallel spins.", "The band gap is indirect, from a point near k = (0.08, 0.08, 1.5) to a point near k = (0, 0.3, 0.41). The least direct gap lies at a point near k = (0.01, 0.09, 1.44). Here k is in the reciprocal axes of the conventional cell.", "With spin–orbit coupling it has no gap, as the valence and conduction bands overlap by at least 0.14 eV."], "on_the_method": {"known_error": "On compounds with a large volume per atom in our tests, it missed measured formation enthalpies by 0.06 eV per atom and volumes by 1.7% on average. Its competing phases and elements may have used any of our builds. Put on one zero, their energies agreed within 0.13 meV per atom in nine of ten, but about one magnetic run in fifty ended in another state."}}, "run_times": {"relaxation_and_ground_state": ["The learned potential PET-MAD, first guess at the structure, which DFT may not use (4 atoms): 12 s on 4 vCPUs (Intel Xeon).", "r²SCAN+rVV10 single point, 3 runs (4 atoms): from 4 s (108 k-points) to 11 s (108 k-points, spin-polarised) on 4 vCPUs (Intel Xeon), summing to 23 s.", "r²SCAN+rVV10 relaxation (4 atoms, 196 k-points, 6 steps): 24 s on 4 vCPUs (Intel Xeon).", "r²SCAN+rVV10 single point with band energies, 5 runs (4 atoms, 196 k-points): from 7 s (bands at 26 k-points) to 19 s (bands at 30 k-points) on 4 vCPUs (Intel Xeon), summing to 56 s.", "r²SCAN+rVV10+SOC single point with band energies (4 atoms, 108 k-points, bands at 11 k-points): 14 s on 4 vCPUs (Intel Xeon).", "r²SCAN+rVV10+SOC single point with density of states (4 atoms, 1,323 k-points): 72 s on 16 vCPUs (Intel Xeon).", "Together these used 28 vCPU-minutes."]}}